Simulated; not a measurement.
{"formula": "Li5TiCl8", "space_group": "Cmmm", "property": "refractive index and optical absorption", "method": {"name": "r²SCAN+U by independent particles, moved to HSE06's gap, without excitons, local fields, phonons or spin–orbit coupling", "program": "dft", "known_error": "We have no test on magnets, and in our tests on 54 other crystals with direct gaps over 1.2 eV, it missed the refractive index measured below the gap by 3% on average."}, "notes": ["In a magnet one shift for all transitions is crude, and those within an ion's own shell, which colour many such crystals, are missing.", "The onsets share the error of HSE06's gap. In our tests on 44 magnetic insulators of 3d metals, HSE06 missed the measured gap, mostly an edge of absorption, by 0.7 eV on average, and was usually too wide.", "The remaining notes are on the crystal's structure and ground state.", "In our tests on five chlorides and bromides, the gap in r²SCAN with a U was up to 1.5 eV too narrow.", "r²SCAN+U can choose the wrong magnetic order, or give one to a crystal that really has none.", "A U can give moments to a compound with one d electron that really has none, as it does the metal SrVO₃, and VO₂, whose ions really pair."], "caution": "The crystal's structure or ground state is in some doubt; see the notes after the results.", "values": {"refractive_index_at_long_wavelengths": 1.75, "electronic_permittivity": 3.07, "refractive_index_at_589_nm": 1.78, "refractive_index_at_589_nm_by_polarisation": {"along a": 1.78, "along b": 1.76, "along c": 1.8}, "birefringence_at_long_wavelengths": 0.03, "birefringence_at_589_nm": 0.035, "abbe_number": 35, "onset_of_direct_absorption_at_1_per_μm_eV": 4.55, "onset_above_band_gap_eV": 1.63, "onset_of_direct_absorption_at_10_per_μm_eV": 4.66, "direct_absorption_at_589_nm_per_μm": 0, "efficiency_of_an_ideal_solar_cell_0.5_μm_thick_by_direct_absorption_percent": 0.0}, "structure": {"cell": {"a": 7.241, "b": 10.342, "c": 7.253}, "sites": [["Li", "2a", 0, 0, 0], ["Li", "8m", 0.25, 0.25, 0.2327], ["Ti", "2d", 0, 0, 0.5], ["Cl", "4i", 0, 0.2427, 0], ["Cl", "4j", 0, 0.2381, 0.5], ["Cl", "8o", 0.2372, 0, 0.2633]], "relaxed_in": "r²SCAN+U (U = 1.4 eV on Ti)", "starting_structure": "a calculated one, made by putting other elements into a structure from the Materials Project or the Crystallography Open Database and relaxing it with the learned potential PET-OMat"}, "ground_state": {"method": "r²SCAN+U", "program": "dft", "energy_above_hull_meV_per_atom": 0, "magnetic_order": "antiferromagnetic", "kind_of_order_is_decided_in_this_method": false}, "notes_on_the_results": {"notes": ["Every transition is moved up by 0.98 eV, which makes the least direct gap 2.95 eV, as in HSE06. The band gap in HSE06 is 2.93 eV, and without phonons nothing is absorbed between the two.", "The transition across r²SCAN+U's least direct gap is forbidden or nearly so: its Kane energy 2|p|²/m is under 0.01 eV. No transition at that point up to 3.0 eV higher has a mean Kane energy of 1 eV.", "Direct absorption that is under 1 per μm, but can still matter in a thick piece, begins at the least direct gap of 2.95 eV.", "The polarisations' onsets lie close together: their spread, from where one reaches 1 per μm to where all do, is 0.04 eV.", "Up to 10 eV, the mean ε₂, smoothed by 0.1 eV, has peaks of 0.74 at 4.7 eV, 1.9 at 6.9 eV and 2.0 at 7.6 eV.", "Sunlight (AM1.5G) offers 2.3 mA/cm² above the band gap of 2.93 eV, of which a film 500 nm thick on a mirror, with no reflection at its front, absorbs 0.0. With only the radiative loss of a perfect absorber with that gap, a film's efficiency would be 0.0%.", "The remaining notes are on the crystal's structure and ground state.", "The magnetic order is undecided, since the lowest states are too close to rank with confidence.", "The gap depends on the order: in r²SCAN+U and on the same k-points, another state, with a net moment of 1.0 μB per formula unit, has a gap that is 0.18 eV narrower."]}, "run_times": {"this_property": ["HSE06 single point with band energies (28 atoms, 16 k-points, bands at 4 k-points, spin-polarised): 55 s on 16 vCPUs (Intel Xeon).", "r²SCAN+U single point with independent-particle optics (28 atoms, 72 k-points, 36-point k-mesh for the optics, 198 bands, k·p interpolation between the k-points, spin-polarised): 92 s on 16 vCPUs (Intel Xeon).", "r²SCAN+U single point with independent-particle optics (28 atoms, 72 k-points, 1 k-point for the optics, 54 empty bands, spin-polarised): 21 s on 16 vCPUs (Intel Xeon).", "Together these used 45 vCPU-minutes."]}}